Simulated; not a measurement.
{"formula": "CrSnGeO6", "space_group": "P4_2nm", "property": "Mössbauer parameters", "of": {"nucleus": "119Sn"}, "method": {"name": "r²SCAN", "program": "dft", "known_error": "In our tests its isomer shifts missed 27 measured ones by 0.12 mm/s on average, and its splittings were typically a quarter off, and too large for tin(II)."}, "notes": ["The parameters are for atoms at rest. Velocities are for the γ ray of 23.87 keV. They are calculated without the U, on the structure and in the magnetic order that r²SCAN+U gave. The splitting has the sign of eQVzz, for the excited level's tabulated quadrupole moment Q of −132 mb (Stone, IAEA, INDC(NDS)-0833, 2021).", "The hyperfine field rests on the calculated magnetic order, leaves out its orbital and dipolar parts, and isn't given as a value. At Sb in Pd₂MnSb it was 15% too large (Phys. Rev. C 13, OSTI 7362589).", "The isomer shift is against CaSnO₃ or SnO₂, from the density at the nucleus by a straight line that is fitted to the measured shifts of 27 sites. How well it ranks similar crystals hasn't been tested.", "Spin–orbit coupling is left out, which can move the gradients at and beside Sn. In our tests it moved some heavy elements' by next to nothing, and Bi's in Bi₂Se₃ by over half.", "The gradients are those of the magnetic state, whose order, uneven filling of the orbitals or slight distortion can give a site a gradient or an asymmetry that the structure's symmetry forbids.", "The remaining notes are on the crystal's structure and ground state.", "r²SCAN+U can choose the wrong magnetic order, or give one to a crystal that really has none."], "caution": "The crystal's structure or ground state is in some doubt; see the notes after the results.", "structure": {"cell": {"a": 4.521, "c": 9.034}, "sites": [["Cr", "2a", 0, 0, 0], ["Sn", "2a", 0, 0, 0.3318], ["Ge", "2a", 0, 0, 0.6669], ["O", "4c", 0.1833, 0.1833, 0.8306], ["O", "4c", 0.2022, 0.2022, 0.5091], ["O", "4c", 0.2043, 0.2043, 0.1575]], "relaxed_in": "r²SCAN+U (U = 1 eV on Cr)", "starting_structure": "a calculated one from the Alexandria database"}, "values": {"sites": {"Sn": {"isomer_shift_mm_per_s": 0.09, "quadrupole_splitting_mm_per_s": -0.49, "Vzz_1e21_V_per_m2": 5.93, "asymmetry": 0.04, "Vzz_axis": "at right angles to c", "contact_hyperfine_field_T": null}}}, "ground_state": {"method": "r²SCAN+U", "program": "dft", "energy_above_hull_meV_per_atom": 61, "magnetic_order": "ferromagnetic", "kind_of_order_is_decided_in_this_method": false}, "notes_on_the_results": {"notes": ["At Sn the calculation gives a contact hyperfine field of +25.8 T, counted as positive along the crystal's net spin moment.", "By Löwdin's projections, Sn's valence shell holds 0.81 s and 1.44 p electrons, of which the p orbital along the axis of Vzz holds 0.46 electrons, and the two across it 0.49 each on average. These counts move charge from anions to cations, so they compare only between sites with like neighbours, and to about 0.03 electron. In our tests an imbalance of under 0.2 electron followed the gradient poorly. In a few test crystals an s electron was worth about +3.6 mm/s of shift, and a p electron −0.4.", "The remaining notes are on the crystal's structure and ground state.", "The magnetic order is undecided, since the lowest states are too close to rank with confidence.", "The gap depends on the order: in r²SCAN+U and on the same k-points, another state, with opposed spins and no net moment, has a gap that is 0.25 eV wider.", "The electrons with a U may settle in several states, and this is the lowest that a search found in this cell.", "In our tests on oxides of tetravalent or pentavalent Cr, so narrow a gap in r²SCAN with a U was typically a quarter of HSE06's. So it may be several times too narrow, though the only one that we could set against measurement was too wide."]}, "run_times": {"this_property": ["r²SCAN single point, 3 runs (18 atoms, spin-polarised): from 29 s (75 k-points) to 66 s (192 k-points) on 4 vCPUs (AMD EPYC), summing to 2.7 min.", "r²SCAN single point with electric field gradients (18 atoms, 192 k-points, spin-polarised): 71 s on 4 vCPUs (AMD EPYC).", "Together these used 15 vCPU-minutes."]}}